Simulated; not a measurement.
{"formula": "ScIr3B4", "space_group": "P6_3/m", "property": "optical response and colour of a metal", "method": {"name": "r²SCAN", "program": "dft", "known_error": "In our tests on 21 metals, its reflectance near 633 nm missed the measured one by 4 percentage points in the median, but by 19 to 28 in copper, TiN and AuAl₂, and in an earlier test by 38 in VN."}, "notes": ["The spectrum is that of independent particles, without local fields or spin–orbit coupling. The free electrons' damping isn't calculated, but taken as 0.1 eV. The transitions between bands are smeared by 0.1 eV, and their lifetimes, which would smooth peaks and dips, are left out.", "A reflectance is a flat surface's at normal incidence, and the colour is that of its mirror reflection in daylight. They and ε are means over polarisations. The film is free-standing and has that mean ε, and the sunlight is AM1.5G. The sphere is far smaller than the wavelength, and a value for a range is a mean over photon energy. The dip is the lowest clear local minimum from 390 to 750 nm, and its place is only rough.", "The lowest plasmon is taken as the first energy at which ε₁ rises through zero with an ε₂ under 2, or under 5 if that zero is sharp."], "structure": {"cell": {"a": 7.58, "c": 3.457}, "sites": [["Sc", "2c", "1/3", "2/3", 0.25], ["Ir", "6h", 0.3295, 0.0766, 0.25], ["B", "2b", 0, 0, 0], ["B", "6h", 0.4516, 0.4014, 0.25]], "relaxed_in": "r²SCAN", "starting_structure": "a measured one from the Crystallography Open Database"}, "values": {"unscreened_plasma_energy_of_free_electrons_eV": 2.02, "least_unscreened_plasma_energy_over_polarisations_eV": 1.82, "polarisation_of_plasmon_and_onset": "along c", "lowest_plasmon_eV": null, "interband_onset_eV": null, "reflectance_percent": {"450 nm": 48, "550 nm": 52, "633 nm": 51, "650 nm": 51}, "permittivity_at_633_nm": {"ε1": 21, "ε2": 22}, "dip_in_reflectance": {"wavelength_nm": 430, "reflectance_percent": 46}, "interband_ε2": {"0.5 eV": 28, "0.75 eV": 22, "1 eV": 14, "1.25 eV": 12, "1.5 eV": 13, "2 eV": 23, "3 eV": 18, "5 eV": 12}, "colour_CIELAB": {"L*": 77, "a*": -2, "b*": 3, "C*": 4}, "sunlight_absorbed_by_an_opaque_piece_percent": 51, "daylight_through_a_10_nm_film_percent": 17, "width_of_hyperbolic_range_eV": 0.0, "absorption_of_a_small_sphere_in_water_um2_per_um3": {"400 to 700 nm": 8.0, "700 to 1350 nm": 3.0}, "mean_interband_ε2_from_800_to_2500_nm": 16}, "ground_state": {"method": "r²SCAN", "program": "dft", "energy_above_hull_meV_per_atom": 0, "magnetic_order": "none"}, "notes_on_the_results": {"notes": ["The free electrons' plasma energy is 2.02 eV (1.8 across c and 2.4 along c). The plasmon is given for light polarised along c, where the crystal conducts best. That polarisation's ε₁ first rises through zero at 0.54 eV, but with an ε₂ of 49 that is too damped to count as a plasmon. That polarisation has no plasmon up to 24 eV.", "Up to 8 eV, the mean ε₂ of the transitions between bands has a local peak of 25 at 2.4 eV. For light polarised along c, the ε₂ of the transitions between bands is already over 1 at 0.3 eV, the lowest energy that is looked at, so no onset is given.", "Between 0.5 and 5 eV, a small sphere of it in water absorbs with its most prominent peak at 1.03 eV, where its cross-section for each volume is 4.2 μm² per μm³ and ε is 1.1 + 11i for the polarisation that absorbs most. By 5 eV that cross-section has risen further, to 41. The sphere's plasmon needs ε₁ near −3.5 and a small ε₂.", "From 6.84 eV to 8 eV, the highest that is looked at, ε₁ is negative for one polarisation and positive for another, and that is the widest of several such stretches. But to count as hyperbolic it has to be larger in size than ε₂ in both, and no such range is 0.05 eV wide. Within that stretch it comes nearest at 7.73 eV, where ε is −0.87 + 7.2i across c and 0.94 + 7.8i along c."]}, "run_times": {"this_property": ["r²SCAN single point with independent-particle optics (16 atoms, 468 k-points, 98 empty bands): 82 min on 4 vCPUs (AMD EPYC)."]}}